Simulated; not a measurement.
{"formula": "NiRhP", "space_group": "P4/nmm", "property": "relaxed structure and formation energy", "method": {"name": "r²SCAN", "program": "dft", "known_error": "On compounds other than oxides and halides in our tests, it missed measured formation enthalpies by 0.06 eV per atom and volumes by 1.6% on average. Its competing phases and elements may have used any of our builds. Put on one zero, their energies agreed within 0.13 meV per atom in nine of ten, but about one magnetic run in fifty ended in another state."}, "notes": ["A learned potential took the relaxation's first steps, and DFT finished it. No distortion of lower symmetry was looked for, except any that an order of spins or orbitals brings, so the crystal may be unstable against one.", "The hull is built from a list of measured and predicted phases of these elements, in the same method. Most of those were relaxed by a learned potential and then loosely by DFT, which in a few left the potential's cell as it was.", "In our tests the cohesive energies of 22 transition metals missed by 0.4 eV per atom on average, and a compound carries its elements' errors in proportion.", "The states at the Fermi level are averaged over about 0.1 eV.", "The formation energy is relative to ferromagnetic fcc Ni, fcc Rh and black P (measured enthalpies usually start from red P or else from white P, which lies higher)."], "structure": {"origin_choice": 2, "cell": {"a": 3.491, "c": 5.833}, "sites": [["Ni", "2a", 0.75, 0.25, 0], ["Rh", "2c", 0.25, 0.25, 0.3682], ["P", "2c", 0.25, 0.25, 0.753]], "relaxed_in": "r²SCAN", "before_relaxation": {"source": "a calculated one from the Materials Project", "space_group": "P4/nmm", "origin_choice": 2, "cell": {"a": 3.494, "c": 5.828}, "sites": [["Ni", "2a", 0.75, 0.25, 0], ["Rh", "2c", 0.25, 0.25, 0.3685], ["P", "2c", 0.25, 0.25, 0.7533]]}}, "values": {"formation_energy_eV_per_atom": -0.709, "energy_above_hull_meV_per_atom": 0, "cohesive_energy_eV_per_atom": 5.2, "band_gap_eV": 0.0, "states_at_fermi_level_per_eV_per_atom": 0.12, "unenhanced_sommerfeld_coefficient_mJ_per_K2_per_mol_of_atoms": 0.27, "density_g_per_cm3": 9.0, "volume_Å3_per_atom": 11.85, "magnetic_order": "none", "dimensions_of_bonding": 3, "is_polar": false, "nearest_neighbours_Å": {"Rh–P": 2.24, "Ni–P": 2.26}, "neighbours": {"Ni": "4 P at 2.26 Å, 4 Ni at 2.47 Å and 4 Rh at 2.77 Å [NiP₄ tetrahedron, angles 101 to 114°]", "Rh": "5 P (1 at 2.24 and 4 at 2.57 Å), 4 Ni at 2.77 Å and 4 Rh at 2.91 Å", "P": "5 Rh (1 at 2.24 and 4 at 2.57 Å) and 4 Ni at 2.26 Å"}, "lowest_mixture_of_other_formulas": [{"formula": "Ni2P", "space_group": "Fm-3m", "share_of_atoms": 0.5, "formation_energy_eV_per_atom": -0.524, "structure_is_from": "Alexandria"}, {"formula": "Rh2P", "space_group": "Fm-3m", "share_of_atoms": 0.5, "formation_energy_eV_per_atom": -0.844, "structure_is_from": "the Materials Project"}], "energy_above_that_mixture_meV_per_atom": -24}, "notes_on_the_results": {"notes": ["Through its 4 P, Ni shares edges with 4 Ni and 4 Rh, and corners with 4 Ni (Ni–P–Ni 101°) and 12 Rh. Through its 5 P, Rh shares edges with 4 Ni and 8 Rh, and corners with 12 Ni and 4 Rh (Rh–P–Rh 148°).", "The Ni₂P in the mixture lies 33 meV per atom below a measured form, which is in space group P-62m (COD 1537576).", "Another structure of this formula, one from the Materials Project in space group P-62m, lies 71 meV per atom above the crystal.", "The relaxed crystal is itself among the listed phases, one from the Materials Project, and the Materials Project or the COD lists a sample in its space group.", "No lower state came from starting with parallel spins.", "Its electrons could fill whole bands, but these overlap the next by at least 1.61 eV."]}, "run_times": {"relaxation_and_ground_state": ["r²SCAN single point, 5 runs (6 atoms): from 3 s (432 k-points, light settings) to 5 s (1,210 k-points) on 4 vCPUs (AMD EPYC), summing to 21 s.", "r²SCAN relaxation (6 atoms, 512 k-points, 6 steps): 17 s on 4 vCPUs (AMD EPYC).", "r²SCAN single point with band energies (6 atoms, 640 k-points, bands at 270 k-points): 16 s on 4 vCPUs (AMD EPYC).", "Together these used 3.6 vCPU-minutes."]}}